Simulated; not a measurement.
{"formula": "YMg9Ag3", "space_group": "C2/m", "property": "orbital make-up of the electronic states", "method": {"name": "r²SCAN, with Löwdin's projections of the states", "program": "our DFT code", "known_error": "In our tests on 61 crystals, our DFT code and VASP agreed within 0.05 eV on a centre and 1 point on a share nine times in ten, but another choice of orbitals often changes a share by 10 to 60% of itself, and typically moves a centre by 0.1 eV, or by 0.3 for an early metal's d and 0.7 for a metal's p."}, "notes": ["Our DFT code projects the states on free atoms' orbitals, made orthogonal by Löwdin's method, and our own script averages over energy, so counts and shares are approximate.", "A shell's centre is the mean energy of the middle 80% of its filled states, over all its element's atoms, and its marks are the means around their 10% and 90% points. Its count includes its share of the bonds, so a formally empty shell has one too.", "Energies are from the Fermi level, and states are counted down to −12 eV, or −17 for Y 4d. A shell may have gaps between its marks, so its centre is a mean and needn't be a level. Weight in a distant band can pull a mark far out, and the centre too.", "Densities of states are of both spins, and are converged to about 5%, except beside narrow peaks and in dips. Those at the Fermi level are averaged over about 0.1 eV, so beside a steep edge they take in its tail.", "The d shell of Y is wide enough to take in part of the neighbours' states, so its weight in the filled states and at the Fermi level can be too high."], "caution": "Some of these results are doubtful; see the notes after them.", "values": {"filled_shells": {"Y 4d": {"electrons_per_atom": 2.7, "centre_eV": -1.15, "lower_mark_eV": -3.9, "upper_mark_eV": -0.1}, "Ag 4d": {"electrons_per_atom": 9.9, "centre_eV": -5.28, "lower_mark_eV": -5.9, "upper_mark_eV": -4.5}}, "states_at_the_fermi_level_per_eV_per_atom": 0.52, "mean_states_per_eV_per_atom_in_ranges_from_the_fermi_level": {"−1.5 to 0 eV": 0.44, "−0.3 to 0 eV": 0.53, "0 to 0.3 eV": 0.45, "0 to 1.5 eV": 0.33}, "shares_at_the_fermi_level_percent": {"Y 4d": 31, "Ag 4d": 2, "the rest": 68}, "states_at_the_fermi_level_per_eV_per_atom_of_its_element": {"Y 4d": 2.09, "Ag 4d": 0.042}}, "structure": {"cell": {"a": 5.628, "b": 14.052, "c": 7.468, "beta": 110.91}, "sites": [["Y", "2a", 0, 0, 0], ["Mg", "2c", 0, 0, 0.5], ["Mg", "8j", 0.0975, 0.3919, 0.2097], ["Mg", "8j", 0.1701, 0.176, 0.3387], ["Ag", "2d", 0, 0.5, 0.5], ["Ag", "4e", 0.25, 0.25, 0]], "relaxed_in": "r²SCAN", "starting_structure": "a calculated one from the Alexandria database"}, "ground_state": {"method": "r²SCAN", "program": "our DFT code", "energy_above_hull_meV_per_atom": 11, "magnetic_order": "none"}, "notes_on_the_results": {"notes": ["Within 1.5 eV of the Fermi level the density of states, per eV and atom and averaged over about 0.1 eV, is highest (0.56) at −0.05 eV. It stays above half of that from −2.83 to +1.23 eV, which reaches beyond those 1.5 eV. Within 1.5 eV of the Fermi level it is lowest (0.24) at +1.40 eV.", "The rest of the states lies in shells that aren't named, such as most elements' outer s, or in no orbital, as between the atoms. At the Fermi level it is so large that the named shells are a poor description. Most metals' empty p shells aren't projected on, so their neighbours' counts and shares take in part of that weight."]}, "run_times": {"this_property": ["Our DFT code, r²SCAN single point with density of states (13 atoms, 245 k-points, 1,690-point k-mesh for the density of states): 78 s on 16 vCPUs (Intel Xeon)."]}}